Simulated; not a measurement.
{"formula": "AgGa0.233Rh0.767O2", "space_group": "R-3m", "property": "random alloy", "of": {"alloy": "AgGa1-xRhxO2", "x": 0.767}, "method": {"name": "r²SCAN on a special quasirandom cell of 120 atoms, at 0 K and without the entropy of mixing; the gap is HSE06's without spin–orbit coupling, self-consistent on one k-point, plus what a dense mesh adds in the end members, and with degenerate band edges averaged", "program": "The DFT code, and icet 4.0 for the arrangement", "known_error": "In our tests on 13 compounds of Ru, Rh or Os without moments, to which it gave under 2.3 eV, HSE06's gap was always wider than the measured one, by 0.35 eV on average; in 15 alloys, mostly of tetrahedral semiconductors, its bowing was 0.2 eV off on average."}, "notes": ["A point with no name holds a band edge of an end member, and in the alloy may lie on a valley's slope.", "The distances are means over each shared site's 6 nearest atoms.", "The formation energy is relative to fcc Ag, α-Ga, fcc Rh and O₂ molecules.", "Coordinates of k are in the reciprocal axes of the conventional cell."], "structure": {"cell": {"a": 3.055, "c": 18.657}, "sites": [["Ag", "3a", 0, 0, 0], [{"Ga": 0.233, "Rh": 0.767}, "3b", 0, 0, 0.5], ["O", "6c", 0, 0, 0.1127]], "relaxed_in": "r²SCAN", "starting_structure": "one between the relaxed AgGaO2 and AgRhO2, both begun in the structure of AgGaO2, which is a calculated one from the Open Quantum Materials Database"}, "values": {"band_gap_eV": 2.5, "band_gap_with_spin_orbit_eV": 2.49, "gap_type": "indirect", "valence_top_at": "near k = (0.27, 0.37, 1)", "conduction_bottom_at": "Γ", "least_direct_gap_eV": 2.87, "gaps_to_the_conduction_edge_at_other_points_eV": {"near k = (0, 0.31, 0.95)": 2.52}, "bowing_at_this_x_eV": 0.66, "end_members_gaps_in_this_structure_eV": {"AgGaO2": 2.02, "AgRhO2": 2.11}, "mixing_energy_meV_per_atom": -7.0, "interaction_parameter_eV_per_shared_site": -0.156, "formation_energy_eV_per_atom": -0.889, "density_g_per_cm3": 7.76, "volume_Å3_per_atom": 12.57, "volume_above_vegards_law_percent": 0.0, "mean_nearest_neighbour_distances_Å": {"Ga–O": 2.0, "Rh–O": 2.04}}, "ground_state": {"method": "r²SCAN", "program": "dft", "energy_above_hull_meV_per_atom": 0}, "notes_on_the_results": {"notes": ["The bowing is of the gap from near k = (0.27, 0.37, 1) to Γ, which is 2.11 eV in AgGaO2 and 2.78 in AgRhO2.", "The structure is the supercell's average, in AgGaO2's symmetry, and the atoms lie up to 0.07 Å from its sites. A learned potential took the relaxation's first steps, and DFT finished it."]}, "run_times": {"this_property": ["r²SCAN single point, 6 runs: from 3 s (4 atoms, 200 k-points, light settings) to 6 s (4 atoms, 240 k-points) on 4 vCPUs, summing to 28 s.", "r²SCAN relaxation (4 atoms, 256 k-points, 6 steps): 5 s on 4 vCPUs (Intel Xeon 6975P-C).", "r²SCAN single point with band energies, 2 runs (4 atoms, 256 k-points): 6 s (bands at 150 k-points) and 6 s (bands at 21 k-points) on 4 vCPUs (AMD EPYC).", "The learned potential PET-MAD, first guess at the structure, which DFT may not use (4 atoms): 14 s on 4 vCPUs (AMD EPYC).", "r²SCAN single point, 6 runs: from 4 s (4 atoms, 200 k-points, light settings) to 7 s (8 atoms, 100 k-points, spin-polarised, light settings) on 4 vCPUs (AMD EPYC), summing to 33 s.", "r²SCAN relaxation (4 atoms, 256 k-points, 4 steps): 6 s on 4 vCPUs (AMD EPYC).", "r²SCAN relaxation (120 atoms, 2×2×2 k-mesh, 4 steps): 88 s on 16 vCPUs (AMD EPYC).", "r²SCAN single point with band energies, 4 runs (4 atoms): from 4 s (30 k-points, bands at 5 k-points) to 8 s (400 k-points, bands at 269 k-points) on 4 vCPUs (AMD EPYC), summing to 21 s.", "r²SCAN single point with band energies (120 atoms, 1 k-point, bands at 13 k-points): 2.0 min on 16 vCPUs (AMD EPYC).", "The learned potential PET-MAD, relaxations of the shaken end members, with the choice of their supercell (120 atoms): 86 s on 4 vCPUs (AMD EPYC).", "HSE06 single point with band energies, 4 runs (4 atoms, bands at 5 k-points): from 10 s (30 k-points) to 14 s (432 k-points) on 16 vCPUs (AMD EPYC), summing to 47 s.", "icet and the learned potential PET-MAD, search for a special quasirandom structure, and its relaxation to start DFT from (120 atoms): 51 s on 4 vCPUs (AMD EPYC).", "r²SCAN+SOC single point with band energies, 2 runs (4 atoms, 30 k-points, bands at 5 k-points): 6 to 7 s each on 4 vCPUs (AMD EPYC).", "HSE06 single point with unfolded bands (120 atoms, 1 k-point, bands at 4 k-points): 35 min on 32 vCPUs (AMD EPYC).", "Together these used 20 vCPU-hours.", "Its runs, timed or not, include those on its pure end members."]}}